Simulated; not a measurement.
{"material": "amorphous W₆₀Zr₂₆Ta₁₄", "nominal_atomic_percent": {"Ta": 14.0, "W": 60.0, "Zr": 26.0}, "how_its_cells_were_made": "The learned potential PET-MAD-S 1.6 cooled 6 melts of about 100 atoms (starting temperature 2800 to 3200 K) at 22 to 25 K/ps, with its pressure corrected to DFT's, to 45% of their starting temperature, and then to 300 K in a few ps. VASP, in r²SCAN at one k-point, without spin, then relaxed each glass's atoms and volume at 0 K. So fast a quench leaves more disorder than a real glass has, and the composition may really crystallise or unmix.", "cell": "Number 4 of 6. One cell's values scatter about the glass's.", "atoms_in_the_cell": {"Ta": 14, "W": 60, "Zr": 26}, "structure": {"method": "A learned potential's quench, relaxed in r²SCAN by VASP.", "cubic_cell_side_angstrom": 12.237, "positions_angstrom": {"Ta": [[10.92, 9.64, 3.57], [9.04, 6.28, 11.94], [9.44, 9.51, 11.29], [8.96, 7.78, 6.98], [5.53, 11.9, 9.93], [4.86, 6.78, 1.05], [1.3, 11.02, 2.47], [6.69, 11.03, 4.39], [3.14, 1.34, 1.48], [7.36, 8.36, 0.72], [4.21, 4.92, 11.0], [2.0, 3.29, 12.21], [7.38, 1.61, 11.11], [2.8, 7.17, 3.68]], "W": [[4.65, 5.33, 3.65], [1.2, 5.31, 10.33], [9.52, 2.55, 9.15], [10.96, 0.37, 8.44], [5.67, 8.02, 3.56], [11.1, 0.06, 2.32], [10.06, 2.16, 6.5], [11.6, 2.55, 1.24], [1.15, 1.43, 3.16], [7.91, 1.35, 5.21], [2.56, 0.6, 10.74], [7.32, 3.46, 6.81], [6.26, 11.29, 7.25], [7.66, 1.13, 8.04], [3.76, 12.13, 7.8], [10.62, 4.95, 9.95], [8.22, 8.78, 3.85], [8.87, 4.01, 4.6], [1.31, 0.83, 8.17], [4.1, 11.47, 0.27], [0.7, 0.33, 0.35], [9.12, 7.1, 9.5], [9.36, 4.98, 7.47], [5.87, 10.15, 1.97], [8.72, 10.64, 1.71], [0.53, 8.0, 1.9], [6.41, 3.38, 3.92], [4.18, 3.96, 1.51], [6.52, 8.84, 6.23], [0.79, 2.45, 5.48], [10.61, 9.4, 8.72], [9.56, 3.44, 11.91], [8.78, 11.62, 9.55], [0.1, 6.95, 4.16], [2.59, 3.02, 9.56], [4.84, 4.24, 6.12], [2.4, 0.2, 5.41], [9.79, 6.84, 4.57], [12.1, 11.1, 10.23], [4.74, 2.22, 11.63], [6.2, 6.95, 10.89], [10.88, 2.31, 3.91], [9.2, 11.89, 3.92], [2.95, 2.62, 6.94], [1.39, 8.36, 9.06], [2.99, 10.53, 9.72], [3.18, 7.43, 10.82], [10.05, 7.9, 1.65], [11.38, 10.18, 0.73], [4.45, 6.94, 5.96], [3.46, 2.73, 4.0], [7.17, 11.2, 11.88], [1.35, 9.47, 4.56], [5.04, 9.34, 11.42], [11.42, 8.76, 6.08], [3.88, 11.83, 3.27], [1.95, 7.66, 6.43], [2.21, 5.03, 5.49], [11.97, 5.06, 0.18], [2.23, 6.23, 0.64]], "Zr": [[1.21, 10.42, 7.38], [8.72, 2.02, 2.09], [9.08, 10.8, 6.58], [12.12, 2.27, 10.57], [7.11, 6.07, 5.35], [3.33, 9.08, 1.86], [7.61, 6.03, 2.53], [1.32, 4.39, 2.84], [5.2, 2.63, 8.7], [10.0, 0.42, 11.81], [6.03, 1.05, 2.11], [4.34, 8.7, 8.33], [6.36, 6.27, 8.13], [11.77, 6.62, 7.85], [11.81, 11.97, 5.38], [7.3, 9.28, 9.22], [0.12, 3.59, 7.95], [11.45, 4.71, 5.37], [5.18, 1.18, 5.63], [7.57, 4.42, 9.95], [4.04, 9.91, 5.36], [6.76, 4.07, 0.58], [10.34, 4.92, 2.33], [3.06, 5.55, 8.21], [1.77, 9.68, 11.92], [11.75, 7.67, 11.1]]}}, "density": {"method": "The volume that VASP's r²SCAN gave after the learned potential's quench.", "known_error": "Against 31 measured amorphous metals it was 3% high on average, and its root-mean-square error in a change was 9%.", "g_per_cm3": 14.4}, "resistivity": {"method": "Calculated by the Kubo–Greenwood formula, in r²SCAN without spin, by our plane-wave PAW DFT code, at 500 eV on a shifted 3×3×3 mesh. The formula's delta function is broadened to a half-width of 0.1 eV at 1/e of its height. The conductivity is averaged over the axes. The structure is VASP's relaxed one, with no thermal motion, so the temperature enters only by the Fermi function. Spin–orbit coupling, localisation beyond the cell, and a real sample's impurities, voids and surfaces are left out.", "known_error": "It narrowly missed our bar on 93 measured amorphous metals with under 40% of Mn, Fe and Co. It was about 10% low on average, and the root-mean-square error of the logarithm was 26% (32% among films), against 53% for one constant. By a split made afterwards, the 71 that are based on transition metals give 21% against 28%, with 83% of clearly different pairs in the right order, where our bar is 85%. All ten that measure over 300 µΩ cm came out at 0.4 to 0.7 of that. Only one of the 93 held nitrogen, and none was a boride or phosphide of an early transition metal.", "at_300_k_microohm_cm": 135.0, "at_other_broadenings_microohm_cm": {"0.05 eV": 144.0, "0.2 eV": 135.0, "0.4 eV": 135.0}, "notes_on_the_results": {"cautions": ["Among the checked alloys that were calculated at 100 to 200 µΩ cm, one constant did as well as this method (22%), so a small difference from another such alloy may not be real."]}}, "density_of_states": {"method": "Our sums over the same levels, in r²SCAN without spin, by our plane-wave PAW DFT code, each broadened by exp(−x²/s²) with s = 0.15 eV, and counting both spins.", "known_error": "It wasn't checked against measurements. A measured Sommerfeld coefficient is larger than the bare one, by the electrons' coupling to vibrations and spins.", "at_the_fermi_level_per_ev_and_atom": 0.83}, "run_times": ["r²SCAN ground state and Kubo–Greenwood sums in our DFT code (100 atoms): 372 s on 16 vCPUs (AMD EPYC)."]}